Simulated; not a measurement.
{"material": "amorphous SiO₂/largely crystalline HfO₂ with an oxide layer of 50% Ga and 50% Mo", "family": "dipole layers between amorphous silica and largely crystalline hafnia", "design": {"dopant": "Ga", "codopant": "Mo", "share": 50}, "added_cations_1e14_per_cm2": {"Ga": 3.63, "Mo": 3.63}, "method": "Learned potentials made this structure. NEP89 quenched the two films, and PET-MAD relaxed them, and then, with every mass set to 25 u, melted the middle of the stack at 5000 K, held it at 3200 K for 4.5 ps, cooled it to 1400 K in 9 ps and then to 100 K, and relaxed it. r²SCAN at 500 eV (PAW, Γ point, dipole correction) then relaxed it for up to 12 steps, towards 0.12 eV/Å. Atoms tagged 0 stayed where the potentials put them, and those tagged 2 moved as one body. The undoped stacks' and crystalline oxides' values were calculated beforehand in the DFT code, with the same PAW files. A threshold shift is the vacuum step of a blank, which is the same stack with a layer of HfO₂, less this stack's.", "check_against_measurements": "This method missed its check: for six elements, differences between mean shifts were 0.32 V off, where 0.25 was allowed and predicting no change gives 0.44. That supports a large change's direction, and not its size. The other quantities are unchecked. No measured shift was compared for Ga. No measured shift was compared for Mo.", "limits": "There is no silicon channel, gate metal or fixed charge, and the layer was put at the interface by hand. The potentials have no explicit long-range electrostatics. PET-MAD's energies favour large dipoles more than r²SCAN's do, so it probably exaggerates differences between layers. The slab's free faces can set its gap. The melt's height is fixed by an assumed volume for each oxide, which the added thickness mostly repeats.", "note": "This is one small glass. Its step scatters from glass to glass by 0.6 to 1.2 V, depending on the layer, so only the mean of many is a prediction. A state's shares are as the DFT code divides it among the atoms, and another division would give other shares.", "zero_of_the_shifts": "The blank only adds HfO₂ to HfO₂, which should shift nothing, yet its vacuum step lies 0.26 ± 0.05 V from that of the stack with no layer, for an unknown cause. So the zero of these shifts is unsure by about that much, and those from the blank were mostly more negative than the measured ones.", "threshold_shift_of_all_cells_V": {"mean": -0.004, "standard_error": 0.075, "cells": 128, "mean_from_the_stack_with_no_layer": 0.261}, "r2SCAN": {"vacuum_step_hafnia_less_silica_eV": -2.532, "slab_gap_eV": 2.056, "highest_filled_state_shares": {"O": 0.93, "Si": 0.01, "Hf": 0.0, "Ga": 0.04, "Mo": 0.01}, "lowest_empty_state_shares": {"O": 0.37, "Si": 0.02, "Hf": 0.0, "Ga": 0.03, "Mo": 0.58}, "threshold_shift_V": 0.962, "largest_force_left_eV_per_angstrom": 0.085, "dopants": {"Ga": {"effective_coordination_number": 3.75, "oxygen_bond_angstrom": 1.838, "share_of_its_oxygens_on_Si": 0.27, "share_of_its_oxygens_on_Hf": 0.27}, "Mo": {"effective_coordination_number": 4.04, "oxygen_bond_angstrom": 1.778, "share_of_its_oxygens_on_Si": 0.24, "share_of_its_oxygens_on_Hf": 0.18}}, "Si_O_Si_bridges": 43, "oxygens_on_one_Si": 10, "O_O_bonds": 0}, "structure_from_the_learned_potentials": {"cell_angstrom": [10.5, 10.5, 30.0], "elements": "O Si Si O O Si Si O O Si O O O O O O Si Si O O O O O Si O O O O O Si O O Si Si Si O O O O O Si O Si O O Si O Si O O O O O O Si Si Si O Si O Si O O O O O Si Si Si O O O O O O O Hf O O Hf Hf O Hf O Hf O O Hf O O O Hf O O Hf O Hf O O Hf O O O O Hf O O O Hf Hf O O O Hf O Hf O Hf O O O Hf O Hf O Hf O O O Hf O O Hf O O Hf O Hf O O O Hf O O Ga O O O O O O Mo O O O Ga O Mo O O Mo Mo Ga O O O O Ga O O", "tags": "01110110100100100000110011110000010110001101001101000110001101001101100012212112121121211212222111121122221221122221211121122112121112212211212211111111111111111111111111", "positions_angstrom": [[3.617, 1.126, 7.503], [0.06, 1.03, 11.707], [6.535, 1.074, 17.186], [7.788, 0.805, 10.118], [2.63, 7.328, 5.676], [7.026, 5.526, 11.82], [3.788, 0.861, 11.213], [6.095, 4.151, 5.913], [5.259, 0.227, 10.783], [1.507, 3.139, 6.299], [9.418, 0.23, 6.13], [2.063, 8.342, 10.132], [2.141, 4.634, 6.06], [0.182, 6.115, 6.122], [6.049, 2.901, 10.278], [10.441, 2.784, 5.966], [6.279, 2.517, 6.103], [1.749, 6.162, 6.452], [7.219, 9.412, 6.982], [8.988, 1.961, 8.053], [2.629, 1.545, 14.771], [6.72, 1.598, 12.404], [2.459, 2.173, 5.402], [8.832, 9.543, 7.082], [6.137, 4.259, 12.388], [4.422, 8.142, 11.287], [9.072, 7.766, 10.998], [10.095, 10.002, 12.047], [9.32, 8.074, 6.686], [2.61, 7.685, 8.772], [4.846, 8.746, 6.443], [6.202, 2.205, 7.702], [6.778, 5.261, 6.904], [6.794, 0.368, 11.306], [9.443, 6.507, 7.058], [10.441, 1.238, 10.113], [1.054, 7.492, 18.718], [1.699, 2.822, 7.894], [9.465, 6.393, 8.689], [7.808, 2.2, 5.652], [8.916, 8.894, 12.136], [6.086, 6.337, 10.786], [3.26, 8.761, 6.219], [7.433, 9.557, 12.003], [5.09, 1.649, 5.387], [9.194, 1.832, 6.428], [2.99, 1.478, 9.944], [2.859, 8.526, 11.558], [9.324, 9.931, 8.581], [8.379, 5.25, 10.95], [3.969, 6.852, 9.085], [2.619, 8.9, 7.697], [6.53, 4.688, 8.403], [9.334, 2.009, 12.29], [5.74, 2.794, 11.861], [3.077, 2.262, 8.53], [6.088, 8.315, 7.349], [6.265, 6.781, 6.859], [9.483, 6.318, 10.325], [2.957, 10.129, 11.872], [3.602, 1.123, 5.872], [4.234, 2.185, 12.131], [8.343, 5.433, 6.559], [1.749, 6.509, 8.06], [5.201, 1.163, 16.288], [9.014, 8.249, 13.658], [5.746, 3.326, 8.78], [9.13, 0.887, 9.241], [5.16, 7.419, 10.056], [5.972, 8.356, 8.982], [3.092, 10.142, 5.369], [4.138, 3.494, 8.63], [3.634, 8.0, 19.033], [0.267, 7.954, 22.607], [0.316, 9.706, 24.562], [2.818, 2.814, 17.243], [1.682, 9.704, 23.087], [6.64, 9.815, 20.82], [8.854, 0.974, 19.059], [6.931, 2.697, 23.106], [0.012, 7.978, 20.507], [5.52, 0.952, 22.617], [7.78, 2.722, 19.222], [7.361, 2.54, 17.062], [9.522, 4.448, 24.198], [4.088, 9.737, 20.758], [8.375, 9.701, 24.627], [0.063, 4.612, 20.477], [9.37, 2.98, 20.41], [8.042, 4.447, 22.819], [0.444, 5.904, 10.769], [6.931, 6.198, 23.105], [3.118, 9.702, 24.622], [8.376, 6.201, 24.627], [1.682, 2.703, 23.085], [6.545, 7.89, 19.055], [5.134, 7.982, 20.512], [4.102, 2.749, 20.816], [2.701, 4.175, 14.977], [6.934, 9.699, 23.101], [5.22, 4.357, 16.201], [1.41, 9.561, 20.815], [5.561, 2.697, 24.578], [5.515, 4.447, 22.619], [1.681, 6.204, 23.087], [2.797, 7.954, 22.803], [6.8, 4.546, 19.027], [8.045, 7.949, 22.814], [9.521, 7.95, 24.197], [5.27, 4.466, 20.505], [6.615, 6.176, 21.018], [5.516, 7.943, 22.619], [8.375, 2.697, 24.631], [9.523, 0.951, 24.196], [5.562, 6.196, 24.578], [2.666, 9.831, 19.161], [0.265, 4.452, 22.606], [5.158, 0.972, 20.561], [6.279, 1.255, 18.838], [9.381, 9.658, 20.628], [0.318, 2.703, 24.563], [2.624, 2.705, 19.346], [6.664, 2.671, 20.92], [4.264, 4.451, 24.2], [5.56, 9.7, 24.568], [2.707, 6.151, 19.222], [1.433, 4.446, 19.068], [2.799, 0.952, 22.801], [1.262, 1.0, 19.049], [4.264, 7.95, 24.2], [9.43, 5.28, 18.485], [4.134, 6.178, 20.723], [10.396, 1.019, 20.455], [2.795, 4.456, 22.803], [0.317, 6.201, 24.564], [7.862, 9.631, 19.134], [0.27, 0.957, 22.605], [4.265, 0.95, 24.198], [9.965, 7.139, 15.916], [1.325, 2.717, 20.98], [8.048, 0.95, 22.811], [7.828, 6.299, 19.404], [3.118, 2.702, 24.614], [3.118, 6.204, 24.619], [1.778, 2.916, 13.589], [4.018, 9.678, 14.643], [7.909, 5.645, 15.794], [2.09, 4.314, 12.519], [0.076, 2.909, 14.608], [3.773, 0.984, 19.048], [10.125, 5.667, 13.644], [9.034, 2.211, 14.07], [8.827, 0.71, 14.81], [7.478, 6.24, 13.218], [9.047, 7.954, 18.751], [6.988, 4.072, 15.942], [2.775, 5.881, 17.108], [8.923, 6.572, 14.466], [2.695, 10.037, 17.04], [7.642, 3.284, 14.433], [3.56, 0.383, 15.71], [3.434, 4.327, 16.514], [10.195, 6.792, 17.653], [3.966, 4.421, 18.915], [1.366, 1.566, 12.396], [7.303, 10.178, 17.222], [1.423, 6.266, 20.946], [1.396, 5.904, 12.288], [9.306, 6.288, 20.821], [2.146, 7.543, 12.618]]}, "structure_after_r2SCAN": {"cell_angstrom": [10.5, 10.5, 30.0], "elements": "O Si Si O O Si Si O O Si O O O O O O Si Si O O O O O Si O O O O O Si O O Si Si Si O O O O O Si O Si O O Si O Si O O O O O O Si Si Si O Si O Si O O O O O Si Si Si O O O O O O O Hf O O Hf Hf O Hf O Hf O O Hf O O O Hf O O Hf O Hf O O Hf O O O O Hf O O O Hf Hf O O O Hf O Hf O Hf O O O Hf O Hf O Hf O O O Hf O O Hf O O Hf O Hf O O O Hf O O Ga O O O O O O Mo O O O Ga O Mo O O Mo Mo Ga O O O O Ga O O", "tags": "01110110100100100000110011110000010110001101001101000110001101001101100012212112121121211212222111121122221221122221211121122112121112212211212211111111111111111111111111", "positions_angstrom": [[3.617, 1.126, 7.503], [0.034, 1.102, 11.695], [6.63, 1.905, 17.252], [7.808, 0.881, 10.121], [2.63, 7.328, 5.676], [7.087, 5.597, 11.855], [3.808, 0.922, 11.2], [6.095, 4.151, 5.913], [5.266, 0.304, 10.748], [1.507, 3.139, 6.299], [9.418, 0.23, 6.13], [2.076, 8.37, 10.13], [2.141, 4.634, 6.06], [0.182, 6.115, 6.122], [6.058, 2.958, 10.291], [10.441, 2.784, 5.966], [6.279, 2.517, 6.103], [1.749, 6.162, 6.452], [7.219, 9.412, 6.982], [8.988, 1.961, 8.053], [2.837, 2.305, 14.754], [6.702, 1.668, 12.408], [2.459, 2.173, 5.402], [8.832, 9.543, 7.082], [6.169, 4.334, 12.416], [4.426, 8.192, 11.268], [9.041, 7.801, 10.971], [10.092, 10.061, 11.955], [9.32, 8.074, 6.686], [2.61, 7.685, 8.772], [4.846, 8.746, 6.443], [6.202, 2.205, 7.702], [6.778, 5.261, 6.904], [6.788, 0.461, 11.285], [9.443, 6.507, 7.058], [10.434, 1.324, 10.108], [1.089, 8.432, 18.696], [1.699, 2.822, 7.894], [9.465, 6.393, 8.689], [7.808, 2.2, 5.652], [8.89, 8.984, 12.038], [6.122, 6.41, 10.843], [3.26, 8.761, 6.219], [7.406, 9.626, 11.947], [5.09, 1.649, 5.387], [9.194, 1.832, 6.428], [2.967, 1.509, 9.953], [2.874, 8.601, 11.544], [9.324, 9.931, 8.581], [8.4, 5.269, 10.948], [3.969, 6.852, 9.085], [2.619, 8.9, 7.697], [6.53, 4.688, 8.403], [9.326, 2.047, 12.355], [5.741, 2.881, 11.866], [3.077, 2.262, 8.53], [6.088, 8.315, 7.349], [6.265, 6.781, 6.859], [9.495, 6.343, 10.319], [2.989, 10.196, 11.877], [3.602, 1.123, 5.872], [4.229, 2.26, 12.117], [8.343, 5.433, 6.559], [1.749, 6.509, 8.06], [5.294, 1.934, 16.348], [8.986, 8.49, 13.611], [5.746, 3.326, 8.78], [9.143, 0.899, 9.232], [5.162, 7.431, 10.057], [5.972, 8.356, 8.982], [3.092, 10.142, 5.369], [4.138, 3.494, 8.63], [3.679, 9.029, 19.063], [0.27, 8.976, 22.625], [0.319, 10.727, 24.58], [2.774, 3.883, 17.198], [1.685, 10.725, 23.105], [6.664, 10.8, 20.887], [8.918, 1.951, 19.101], [6.934, 3.719, 23.124], [0.067, 8.947, 20.505], [5.522, 1.974, 22.635], [7.825, 3.694, 19.241], [7.408, 3.366, 17.101], [9.525, 5.47, 24.216], [4.109, 10.765, 20.787], [8.377, 10.723, 24.645], [0.106, 5.613, 20.474], [9.404, 3.977, 20.426], [8.045, 5.468, 22.837], [0.451, 5.98, 10.823], [6.933, 7.22, 23.123], [3.12, 10.724, 24.64], [8.379, 7.223, 24.645], [1.684, 3.724, 23.103], [6.594, 8.883, 19.113], [5.162, 8.993, 20.537], [4.123, 3.745, 20.837], [2.653, 5.376, 14.913], [6.937, 10.721, 23.119], [5.239, 5.075, 15.998], [1.437, 10.572, 20.825], [5.563, 3.719, 24.596], [5.518, 5.468, 22.637], [1.683, 7.226, 23.105], [2.8, 8.976, 22.821], [6.854, 5.518, 19.076], [8.048, 8.971, 22.832], [9.524, 8.972, 24.215], [5.304, 5.46, 20.518], [6.64, 7.183, 21.044], [5.519, 8.964, 22.637], [8.378, 3.718, 24.649], [9.526, 1.972, 24.214], [5.564, 7.217, 24.596], [2.718, 10.86, 19.2], [0.268, 5.474, 22.624], [5.185, 1.986, 20.582], [6.372, 2.114, 18.892], [9.425, 10.624, 20.652], [0.321, 3.725, 24.581], [2.676, 3.732, 19.312], [6.691, 3.648, 20.929], [4.267, 5.473, 24.218], [5.563, 10.721, 24.586], [2.788, 7.151, 19.18], [1.49, 5.473, 19.069], [2.802, 1.973, 22.819], [1.313, 2.003, 19.054], [4.267, 8.972, 24.218], [9.479, 6.217, 18.586], [4.174, 7.183, 20.717], [10.45, 2.017, 20.46], [2.798, 5.477, 22.821], [0.32, 7.223, 24.582], [7.913, 10.596, 19.212], [0.273, 1.979, 22.623], [4.268, 1.972, 24.216], [10.048, 7.622, 15.883], [1.359, 3.738, 20.973], [8.05, 1.971, 22.829], [7.867, 7.275, 19.446], [3.121, 3.724, 24.632], [3.121, 7.226, 24.637], [1.821, 3.076, 13.362], [4.161, 10.358, 14.735], [8.03, 6.087, 15.812], [2.263, 4.51, 12.472], [0.208, 3.253, 14.462], [3.833, 2.006, 19.027], [10.319, 5.98, 13.701], [9.148, 2.492, 14.113], [9.06, 1.09, 15.039], [7.634, 6.308, 13.23], [9.102, 8.903, 18.743], [6.971, 4.629, 15.74], [3.002, 6.906, 17.114], [9.06, 6.88, 14.47], [2.764, 10.917, 17.068], [7.745, 3.576, 14.449], [3.709, 1.12, 15.732], [3.464, 5.324, 16.381], [10.237, 7.684, 17.662], [4.031, 5.392, 18.948], [1.352, 1.6, 12.412], [7.414, 11.031, 17.274], [1.46, 7.281, 20.957], [1.398, 6.054, 12.35], [9.336, 7.298, 20.87], [2.158, 7.685, 12.65]]}, "run_times": ["melt and quench of 2 cells with the learned potential PET-MAD, 64 runs (170 atoms): 2,516 to 6,238 s each on 4 vCPUs (AMD EPYC, Intel Xeon).", "r²SCAN relaxation, 128 runs (170 atoms): 104 to 777 s each on 16 vCPUs (AMD EPYC, Intel Xeon).", "HSE06 single point, 4 runs (170 atoms): 717 to 987 s each on 16 vCPUs (AMD EPYC, Intel Xeon)."]}